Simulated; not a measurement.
{"material": "amorphous Ag₁₇Se₈₃", "nominal_atomic_percent": {"Ag": 17.0, "Se": 83.0}, "how_its_cells_were_made": "The learned potential PET-MAD-S 1.6 cooled 6 melts of about 100 atoms (starting temperature 700 to 800 K) at 5.3 to 6.2 K/ps, under 1 GPa and with its pressure corrected to DFT's, to 45% of their starting temperature, and then to 300 K in a few ps. VASP, in r²SCAN+rVV10 without spin, then relaxed each glass's atoms and volume at 0 K. The melts were cooled under a load, which was chosen to bring six trial glasses near their measured densities. So fast a quench leaves more disorder than a real glass has, and the composition may really crystallise or unmix.", "cell": "Number 5 of 6. One cell's values scatter about the glass's.", "atoms_in_the_cell": {"Ag": 18, "Se": 85}, "structure": {"method": "A learned potential's quench, last relaxed in r²SCAN+rVV10 by our DFT code.", "cubic_cell_side_angstrom": 14.04, "positions_angstrom": {"Ag": [[9.99, 6.54, 9.94], [2.8, 10.61, 12.86], [3.42, 12.08, 4.36], [3.19, 3.21, 8.04], [3.55, 4.95, 2.01], [5.66, 11.64, 10.4], [2.24, 2.26, 12.15], [3.97, 1.52, 5.68], [12.59, 10.59, 1.33], [1.2, 8.4, 10.1], [9.88, 5.64, 13.77], [6.77, 0.22, 1.23], [5.46, 8.73, 10.52], [5.1, 5.04, 9.81], [12.35, 2.16, 0.36], [11.71, 5.86, 1.97], [9.0, 7.93, 12.22], [11.96, 7.34, 12.23]], "Se": [[0.59, 13.31, 0.6], [3.24, 10.35, 10.02], [1.21, 10.25, 4.64], [1.99, 6.83, 8.23], [10.16, 9.92, 7.31], [13.34, 3.1, 3.68], [11.33, 13.74, 3.38], [9.49, 1.12, 3.41], [5.63, 7.19, 6.29], [11.8, 13.12, 10.07], [5.29, 13.41, 6.78], [0.85, 4.68, 8.4], [10.25, 1.39, 7.68], [0.21, 5.25, 13.94], [13.89, 1.92, 11.06], [12.54, 1.31, 6.76], [0.88, 1.05, 9.18], [5.47, 10.33, 4.02], [11.25, 13.96, 13.7], [4.6, 0.22, 3.44], [10.31, 13.15, 8.26], [4.18, 4.12, 5.8], [13.09, 9.83, 9.26], [2.36, 4.28, 4.31], [0.83, 13.8, 4.14], [6.4, 7.14, 0.22], [13.78, 12.22, 9.21], [0.29, 12.68, 12.38], [8.25, 4.25, 7.68], [2.21, 11.78, 1.41], [10.84, 6.49, 6.3], [6.4, 2.69, 2.12], [5.98, 11.94, 0.4], [4.42, 7.16, 8.43], [6.16, 3.17, 8.29], [13.56, 4.58, 10.38], [13.7, 11.97, 5.03], [12.42, 9.55, 7.02], [11.8, 8.09, 0.57], [5.07, 3.69, 0.14], [1.37, 1.01, 6.04], [1.41, 6.41, 5.01], [9.32, 10.1, 10.83], [14.03, 6.85, 3.2], [3.04, 1.39, 2.12], [9.36, 7.95, 0.77], [4.18, 8.62, 3.11], [6.54, 1.51, 9.91], [10.74, 12.44, 1.5], [8.79, 3.11, 5.71], [5.54, 6.81, 2.47], [12.81, 3.49, 5.92], [3.67, 4.61, 11.92], [3.19, 1.33, 9.81], [10.21, 7.14, 4.12], [0.8, 9.0, 12.63], [7.51, 6.16, 10.86], [13.09, 10.66, 12.63], [11.21, 9.36, 3.79], [7.71, 13.54, 4.03], [2.96, 6.69, 12.75], [1.5, 6.65, 1.3], [8.18, 13.39, 11.83], [9.92, 3.36, 10.86], [8.98, 0.7, 13.55], [4.52, 12.49, 12.66], [7.48, 9.84, 9.34], [11.34, 3.4, 2.48], [12.53, 6.89, 9.86], [8.7, 11.88, 5.33], [6.71, 13.46, 8.66], [7.93, 4.04, 11.9], [3.18, 10.28, 7.62], [7.96, 11.2, 12.77], [7.94, 5.0, 4.34], [6.45, 9.32, 6.11], [4.11, 1.48, 14.0], [0.97, 9.92, 2.27], [0.81, 3.05, 0.34], [9.19, 10.42, 3.45], [9.24, 7.66, 7.53], [11.44, 3.98, 12.58], [3.03, 12.56, 7.12], [8.15, 4.29, 2.14], [4.73, 8.37, 13.07]]}}, "density": {"method": "The volume that VASP's r²SCAN+rVV10 gave after the learned potential's quench.", "known_error": "It was about 4% under the measured density in 32 chalcogenide glasses and films.", "g_per_cm3": 5.19}, "thermal_conductivity": {"method": "Calculated by the harmonic theory of Allen and Feldman, in r²SCAN+rVV10 without spin, by our plane-wave PAW DFT code. That relaxed the cell's atoms again at its volume, to 0.003 eV/Å, and found its force constants by perturbation theory, at 420 eV and Γ. They were interpolated to 4×4×4 wavevectors. The long-ranged forces of the Born charges are left out in this cell, where the filled and empty levels at that k-point, which may be a defect's, lie within 0.5 eV, and the levels there are smeared by 0.05 eV. A mode's diffusivity sums its couplings to the others by the heat flux, and we gave that sum's delta function a Gaussian's standard deviation of 0.32 meV, which is four spacings of the lower half of the modes. The modes have Bose–Einstein statistics, and the structure is frozen at every temperature. Anharmonicity, the long free paths of sound waves, any electrons' heat and a film's interfaces are left out.", "known_error": "It usually reads low, and it failed its check on changes. For about 35 chalcogenide glasses and films at room temperature, it gave a median of about 0.75 of the measured value, and 0.6 to 1.15 for eight in ten. Most bulk selenides read about 0.7, as did Ge₂Sb₂Te₅, the best-measured film, while one laboratory's films and two Te-rich glasses mostly read high. It followed the changes among bulk Ge–Ga–Se glasses, but among like tellurides it did worse than assuming none. Other temperatures are unchecked, and many such glasses soften or crystallise below 600 K.", "at_300_k_w_per_m_k": 0.162, "along_x_y_and_z_at_300_k_w_per_m_k": [0.155, 0.168, 0.163], "by_temperature_w_per_m_k": {"100 K": 0.15, "150 K": 0.157, "200 K": 0.16, "250 K": 0.161, "300 K": 0.162, "400 K": 0.162, "500 K": 0.163, "600 K": 0.163}}, "run_times": ["r²SCAN+rVV10 relaxation, perturbation theory and Allen–Feldman sums in our DFT code (103 atoms): 4,237 s on 16 vCPUs (AMD EPYC)."]}